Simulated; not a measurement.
{"formula": "Li3FeF6", "space_group": "Pna2_1", "property": "effective masses", "method": {"name": "r²SCAN+U without spin–orbit coupling or phonons, as the bare bands' conductivity masses, averaged over each edge's carriers at 300 K", "program": "The DFT code and BoltzTraP2 26.3.1"}, "notes": ["A carrier's mass is the harmonic mean over directions.", "The distance to the next band is the least at one k-point, among the states within 0.1 eV of the edge.", "A density-of-states mass is that of one band with both spins which would hold as many carriers.", "The moments are held in their order, which a real crystal may have lost at 300 K. Another order, even of nearly the same energy, can halve or double a heavy mass.", "Values are capped at 50 mₑ. A heavier mass is only rough, and the interpolation's noise can make it far too light.", "These masses can depend strongly on the U, and with the same U two codes differed by a quarter in one of our tests. Real carriers in such a crystal may hop as small polarons, which are left out.", "Coordinates of k are in the reciprocal axes of the conventional cell.", "The remaining notes are on the crystal's structure and ground state.", "In our tests on five chlorides and bromides, the gap in r²SCAN with a U was up to 1.5 eV too narrow. We have tested no fluoride, whose gap may be several eV too narrow.", "r²SCAN+U can choose the wrong magnetic order, or give one to a crystal that really has none."], "caution": "Some of these results are doubtful; see the notes after them.", "values": {"electron_mass_mₑ": "over 50", "electron_masses_by_direction_mₑ": {"along a": "over 50", "along c": "over 50", "along b": "over 50"}, "electron_density_of_states_mass_mₑ": 30, "effective_density_of_conduction_states_at_300_K_per_cm3": 4.2e+21, "conduction_bottom_at": "Γ", "distance_to_the_next_conduction_band_of_its_spin_eV": 0.0, "distance_to_the_conduction_bottom_of_the_other_spin_eV": 3.93, "hole_mass_mₑ": 26, "hole_masses_by_direction_mₑ": {"along c": 14, "along a": 34, "along b": "over 50"}, "hole_density_of_states_mass_mₑ": 14, "effective_density_of_valence_states_at_300_K_per_cm3": 1.3e+21, "valence_top_at": "near k = (0.5, 0.47, 0.12)", "distance_to_the_next_valence_band_of_its_spin_eV": 0.0, "distance_to_the_valence_top_of_the_other_spin_eV": 0.74}, "structure": {"cell": {"a": 9.52, "b": 8.434, "c": 5.003}, "sites": [["Li", "4a", 0.1026, 0.0524, 0], ["Li", "4a", 0.1247, 0.6373, 0.4916], ["Li", "4a", 0.1489, 0.4481, 0.9979], ["Fe", "4a", 0.1287, 0.2587, 0.4985], ["F", "4a", 0.0095, 0.4187, 0.675], ["F", "4a", 0.0205, 0.0918, 0.656], ["F", "4a", 0.0228, 0.2556, 0.1679], ["F", "4a", 0.2305, 0.4409, 0.3512], ["F", "4a", 0.2412, 0.2659, 0.819], ["F", "4a", 0.2489, 0.6092, 0.8155]], "relaxed_in": "r²SCAN+U (U = 2.5 eV on Fe)", "starting_structure": "a calculated one from the Materials Cloud three-dimensional crystals database, as copied in the data set Massive Atomic Diversity"}, "ground_state": {"method": "r²SCAN+U", "program": "dft", "energy_above_hull_meV_per_atom": 0, "magnetic_order": "ferromagnetic", "kind_of_order_is_decided_in_this_method": false}, "notes_on_the_results": {"notes": ["Electrons, whose edge lies at Γ: 200 mₑ along a, 200 along c and 210 along b, with a harmonic mean of 200. Their density-of-states mass, that of one band with both spins which would hold as many carriers as all their valleys do, is 30.5 mₑ. At the edge's own wavevector, the next band of its spin lies 0.04 eV higher. Among the states within 0.1 eV of the edge, that vertical distance falls to zero. The other spin's edge lies about 3.93 eV higher.", "Holes, whose edge lies at a point near k = (0.5, 0.47, 0.12): 14.3 mₑ along c, 33.7 along a and 71 along b, with a harmonic mean of 26.4. Their density-of-states mass, that of one band with both spins which would hold as many carriers as all their valleys do, is 14.1 mₑ. At the edge's own wavevector, the next band of its spin lies 0.05 eV lower. Among the states within 0.1 eV of the edge, that vertical distance falls to zero. The other spin's edge lies about 0.74 eV lower.", "A check of the slopes at some points suggests that the interpolation makes the electrons about 10% too heavy.", "The remaining notes are on the crystal's structure and ground state.", "The magnetic order is undecided, since the lowest states are too close to rank with confidence.", "The gap depends on the order: in r²SCAN+U and on the same k-points, another state, with opposed spins and no net moment, has a gap that is 0.05 eV wider."], "on_the_method": {"known_error": "We have no test on magnets or on bands as narrow as its electrons' and holes', whose masses depend strongly on the functional and the U, and whose real carriers often hop as small polarons."}}, "run_times": {"this_property": ["r²SCAN+U single point with band energies, 8 runs (40 atoms, 120 k-points, spin-polarised): from 52 s (bands at 1 k-point) to 2.6 min (bands at 160 k-points) on 16 vCPUs (AMD EPYC), summing to 15 min.", "BoltzTraP2, band interpolation and Boltzmann transport (40 atoms, 20 bands, 153 irreducible k-points): 7 s on 4 vCPUs (AMD EPYC).", "Together these used 4.1 vCPU-hours."]}}